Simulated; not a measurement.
{"material": "amorphous Si₀.₉P₀.₁O₁.₇₆N₀.₂ on GaN", "family": "amorphous insulators on GaN and silicon carbide", "design": {"channel": "GaN", "host": "Si", "guest": "P", "share": 0.1, "nitrogen": 0.1}, "what": "one cell of amorphous Si₀.₉P₀.₁O₁.₇₆N₀.₂", "formula": "N8O70P4Si36", "method": "Quenched from the melt with the learned potential PET-MAD, which also gave the vibrations, and relaxed with its cell in r²SCAN (our DFT code). The gap with vibrations is from one snapshot, so its difference from the gap at rest is noisy. A gap is at Γ. It passes over one filled level for every 20 anions, and up to as many empty ones that are spread over fewer than ten atoms. The optical permittivity is from r²SCAN in VASP.", "check_against_measurements": {"summary": "Barriers for holes were compared with 18 photoemission values from three groups, mostly of simple oxides on GaN. A change of insulator within one group's values was 0.63 eV off, against 1.03 eV for predicting no change, but among the metal oxides alone it was hardly better than predicting no change. Barriers for electrons failed the same check (1.6 eV off, no better than no change), and oxynitrides, the interface's own dipole and the other properties are unchecked.", "properties": {"barrier for holes": {"bar": "missed, with an error in a change of 0.63 eV, where 0.5 was allowed and predicting no change gives 1.03", "least_change_taken_as_resolved": "0.65 eV"}}, "failed": {"barrier for electrons": "an error in a change of 1.63 eV, against a bar of 0.50 and 1.60 for predicting no change"}}, "known_limit": "Against 12 measured cases on GaN and SiC, ten of this method's conduction edges were within about 0.8 eV, as often high as low. MgO's was about 3 eV too low, and that of an oxide of Al and Ti 1.5 eV too high. So a change in the barrier for electrons between insulators was no better than predicting none.", "caveats": ["By our own rule, a cell is partly crystallised if its cations' strongest Bragg peak is over half a perfect crystal's. Glassy ones have 0.15 to 0.4 of it, and some lie between.", "The hybrid's gaps of these glasses can miss those of real films by about 2 eV either way. Silica's is 9.9 eV against a measured 8.9 (Afanas'ev and Stesmans, 2000), and MgO's barriers on GaN are 2.3 eV for holes and 0.1 for electrons, against a measured 1.2 and 2.8 (Supardan and colleagues, 2019)."], "quench_ps": 13.8, "partly_crystallised": false, "density_g_cm3": 2.396, "optical_permittivity_zz": 2.331, "gap_ev": {"r2scan": 4.734, "hse06": 5.693, "dielectric_dependent_pbe0": 8.154, "dielectric_dependent_pbe0_with_vibrations": 8.222}, "cations": {"P": {"anions_around": 4.0, "median_bond_angstrom": 1.562}, "Si": {"anions_around": 4.0, "median_bond_angstrom": 1.631}}, "largest_force_left_ev_angstrom": 0.022, "structure_from_learned_potential": {"lattice_angstrom": [[11.791, 0.0, 0.0], [0.0, 11.791, 0.0], [0.0, 0.0, 11.791]], "sites_fractional": [["O", 0.2413, 0.2177, 0.328], ["O", 0.0635, 0.2124, 0.193], ["O", 0.4647, 0.6802, 0.5153], ["O", 0.4537, 0.1734, 0.7711], ["Si", 0.3216, 0.9952, 0.5981], ["Si", 0.7753, 0.376, 0.0513], ["Si", 0.5665, 0.6056, 0.4643], ["Si", 0.6378, 0.6359, 0.2344], ["O", 0.1637, 0.8124, 0.1995], ["O", 0.6856, 0.6675, 0.4893], ["O", 0.0404, 0.2839, 0.4046], ["Si", 0.5487, 0.9683, 0.0187], ["O", 0.5073, 0.0512, 0.1213], ["O", 0.2484, 0.6044, 0.8865], ["Si", 0.9089, 0.3255, 0.4175], ["Si", 0.0375, 0.9917, 0.9372], ["Si", 0.3766, 0.6408, 0.6172], ["O", 0.0352, 0.5213, 0.8964], ["O", 0.2271, 0.9621, 0.3466], ["Si", 0.2013, 0.0332, 0.8268], ["O", 0.8438, 0.3322, 0.1616], ["Si", 0.1749, 0.2885, 0.899], ["O", 0.528, 0.8402, 0.066], ["Si", 0.549, 0.6623, 0.7937], ["O", 0.4842, 0.274, 0.0216], ["O", 0.5664, 0.2631, 0.5921], ["Si", 0.2766, 0.7303, 0.2097], ["O", 0.8998, 0.3845, 0.7682], ["O", 0.5722, 0.6274, 0.1159], ["O", 0.6501, 0.4171, 0.0973], ["O", 0.3667, 0.1261, 0.5682], ["O", 0.1769, 0.9579, 0.9447], ["O", 0.725, 0.8601, 0.7561], ["Si", 0.1308, 0.5328, 0.2062], ["O", 0.2825, 0.7322, 0.6551], ["O", 0.6224, 0.7685, 0.2689], ["N", 0.0536, 0.7378, 0.5771], ["O", 0.3167, 0.5313, 0.5527], ["O", 0.0594, 0.0225, 0.8013], ["Si", 0.5624, 0.1021, 0.2346], ["Si", 0.1527, 0.5271, 0.8263], ["Si", 0.1858, 0.7922, 0.5749], ["O", 0.5264, 0.7893, 0.7286], ["Si", 0.7938, 0.8897, 0.0162], ["N", 0.5488, 0.0011, 0.7012], ["O", 0.2204, 0.6173, 0.2691], ["O", 0.6411, 0.8708, 0.564], ["O", 0.6325, 0.996, 0.2876], ["Si", 0.3705, 0.2613, 0.3123], ["N", 0.6504, 0.209, 0.1957], ["Si", 0.4868, 0.712, 0.048], ["Si", 0.957, 0.4103, 0.8904], ["Si", 0.7759, 0.7322, 0.8146], ["O", 0.908, 0.7107, 0.769], ["O", 0.212, 0.1712, 0.839], ["O", 0.1471, 0.4081, 0.2582], ["O", 0.0385, 0.3033, 0.9243], ["O", 0.8921, 0.3319, 0.5533], ["Si", 0.3163, 0.8674, 0.3951], ["P", 0.995, 0.1063, 0.1516], ["O", 0.1948, 0.9322, 0.5903], ["Si", 0.9879, 0.6479, 0.6745], ["O", 0.893, 0.4517, 0.3666], ["Si", 0.7025, 0.8798, 0.2626], ["O", 0.7705, 0.596, 0.239], ["O", 0.8333, 0.2303, 0.3552], ["O", 0.4602, 0.1568, 0.3135], ["O", 0.564, 0.5694, 0.3338], ["O", 0.3702, 0.7995, 0.2877], ["Si", 0.9662, 0.7731, 0.4663], ["O", 0.0353, 0.1003, 0.0254], ["N", 0.3456, 0.6905, 0.088], ["N", 0.8665, 0.1043, 0.1691], ["Si", 0.8559, 0.4246, 0.6462], ["Si", 0.6098, 0.2827, 0.0741], ["O", 0.998, 0.5687, 0.2094], ["O", 0.7171, 0.2649, 0.9852], ["P", 0.6109, 0.8841, 0.6934], ["O", 0.3735, 0.3371, 0.6365], ["O", 0.6794, 0.3583, 0.4326], ["N", 0.684, 0.6311, 0.7855], ["O", 0.489, 0.6751, 0.9169], ["O", 0.7714, 0.8621, 0.3795], ["Si", 0.2895, 0.5777, 0.0155], ["Si", 0.7965, 0.215, 0.2228], ["Si", 0.1148, 0.908, 0.2864], ["P", 0.4544, 0.0363, 0.7938], ["Si", 0.3902, 0.4204, 0.5311], ["Si", 0.7352, 0.7983, 0.4948], ["O", 0.8561, 0.4479, 0.9736], ["O", 0.1061, 0.5836, 0.7113], ["O", 0.9052, 0.5497, 0.618], ["O", 0.0554, 0.003, 0.209], ["Si", 0.4398, 0.217, 0.6425], ["O", 0.2532, 0.2922, 0.013], ["O", 0.0246, 0.8658, 0.3823], ["Si", 0.8932, 0.5701, 0.2993], ["O", 0.6867, 0.9743, 0.9909], ["N", 0.3235, 0.9974, 0.7454], ["O", 0.922, 0.9275, 0.9722], ["O", 0.7859, 0.8692, 0.1537], ["O", 0.2362, 0.7687, 0.4491], ["P", 0.6343, 0.3668, 0.5468], ["O", 0.1736, 0.5342, 0.0764], ["O", 0.9239, 0.6695, 0.388], ["O", 0.3899, 0.9244, 0.4972], ["O", 0.3796, 0.4732, 0.0183], ["Si", 0.3712, 0.3433, 0.0606], ["O", 0.8587, 0.8007, 0.5515], ["O", 0.5341, 0.4722, 0.5363], ["Si", 0.1232, 0.2802, 0.2972], ["O", 0.3912, 0.3535, 0.4146], ["O", 0.3773, 0.3352, 0.1976], ["O", 0.2027, 0.3978, 0.8167], ["O", 0.7122, 0.4139, 0.6413], ["O", 0.7801, 0.7707, 0.9484], ["O", 0.4521, 0.5916, 0.7202], ["N", 0.4621, 0.0018, 0.9167]]}, "structure_after_r2scan": {"lattice_angstrom": [[11.481, 0.04, 0.134], [0.04, 11.84, -0.078], [0.134, -0.078, 12.068]], "sites_fractional": [["O", 0.2368, 0.2176, 0.3334], ["O", 0.0654, 0.2083, 0.1967], ["O", 0.463, 0.6808, 0.5139], ["O", 0.4581, 0.1794, 0.7617], ["Si", 0.325, 0.9959, 0.5973], ["Si", 0.7762, 0.3711, 0.0568], ["Si", 0.5638, 0.6052, 0.4562], ["Si", 0.6348, 0.6375, 0.2315], ["O", 0.1662, 0.8069, 0.2047], ["O", 0.6873, 0.6635, 0.4787], ["O", 0.0314, 0.283, 0.4051], ["Si", 0.5444, 0.972, 0.0142], ["O", 0.4984, 0.0452, 0.1227], ["O", 0.2501, 0.6026, 0.8938], ["Si", 0.8968, 0.3283, 0.4198], ["Si", 0.0413, 0.9931, 0.9416], ["Si", 0.3759, 0.6413, 0.6165], ["O", 0.0315, 0.5223, 0.8945], ["O", 0.2317, 0.9594, 0.3466], ["Si", 0.2053, 0.0364, 0.8275], ["O", 0.8455, 0.3272, 0.1633], ["Si", 0.175, 0.2905, 0.8991], ["O", 0.5228, 0.841, 0.0495], ["Si", 0.5495, 0.6638, 0.7916], ["O", 0.4822, 0.2656, 0.0232], ["O", 0.5675, 0.2676, 0.5823], ["Si", 0.2818, 0.725, 0.2127], ["O", 0.8928, 0.389, 0.7693], ["O", 0.5808, 0.6316, 0.1103], ["O", 0.646, 0.4105, 0.1026], ["O", 0.3682, 0.126, 0.5668], ["O", 0.1843, 0.9609, 0.9426], ["O", 0.7307, 0.8622, 0.7529], ["Si", 0.1328, 0.5289, 0.2083], ["O", 0.2843, 0.7377, 0.6553], ["O", 0.6154, 0.7692, 0.2663], ["N", 0.0567, 0.7347, 0.5757], ["O", 0.3109, 0.5336, 0.5547], ["O", 0.0592, 0.0263, 0.8091], ["Si", 0.5566, 0.0978, 0.2314], ["Si", 0.1553, 0.5282, 0.8293], ["Si", 0.1886, 0.7954, 0.575], ["O", 0.5243, 0.7946, 0.7386], ["Si", 0.7935, 0.8883, 0.0173], ["N", 0.5572, 0.0031, 0.7], ["O", 0.2256, 0.6115, 0.2693], ["O", 0.6365, 0.8597, 0.5676], ["O", 0.6274, 0.994, 0.2852], ["Si", 0.367, 0.2625, 0.3115], ["N", 0.6464, 0.2038, 0.1936], ["Si", 0.4902, 0.7101, 0.0421], ["Si", 0.9517, 0.4118, 0.8887], ["Si", 0.7791, 0.7365, 0.8116], ["O", 0.9159, 0.7162, 0.7687], ["O", 0.2163, 0.1736, 0.8399], ["O", 0.1439, 0.4056, 0.2603], ["O", 0.0337, 0.3038, 0.9193], ["O", 0.8868, 0.3371, 0.5546], ["Si", 0.322, 0.866, 0.3952], ["P", 0.9977, 0.1018, 0.157], ["O", 0.1952, 0.9344, 0.5914], ["Si", 0.9945, 0.6482, 0.6755], ["O", 0.8911, 0.453, 0.3672], ["Si", 0.6997, 0.878, 0.2615], ["O", 0.7699, 0.5975, 0.2421], ["O", 0.8235, 0.232, 0.356], ["O", 0.4557, 0.1558, 0.3133], ["O", 0.556, 0.5713, 0.3279], ["O", 0.3758, 0.7941, 0.2895], ["Si", 0.9701, 0.7702, 0.467], ["O", 0.0371, 0.099, 0.0319], ["N", 0.3487, 0.6855, 0.0898], ["N", 0.8663, 0.0983, 0.1792], ["Si", 0.8531, 0.4292, 0.6495], ["Si", 0.6085, 0.2765, 0.0761], ["O", 0.998, 0.5685, 0.2113], ["O", 0.7214, 0.26, 0.9901], ["P", 0.6134, 0.8825, 0.6945], ["O", 0.3674, 0.3377, 0.6291], ["O", 0.6897, 0.3746, 0.4371], ["N", 0.6886, 0.6357, 0.7779], ["O", 0.4906, 0.6657, 0.9154], ["O", 0.7658, 0.8601, 0.3771], ["Si", 0.2918, 0.5731, 0.0183], ["Si", 0.7942, 0.2125, 0.2256], ["Si", 0.1175, 0.9058, 0.2882], ["P", 0.4605, 0.0447, 0.7897], ["Si", 0.3832, 0.4213, 0.527], ["Si", 0.7332, 0.7953, 0.4901], ["O", 0.8521, 0.4473, 0.9781], ["O", 0.1144, 0.5861, 0.7162], ["O", 0.9096, 0.5508, 0.6224], ["O", 0.061, 0.9986, 0.2091], ["Si", 0.4393, 0.22, 0.6365], ["O", 0.2474, 0.2933, 0.0137], ["O", 0.026, 0.8646, 0.3847], ["Si", 0.8926, 0.5701, 0.3025], ["O", 0.6878, 0.9774, 0.9947], ["N", 0.3281, 0.001, 0.7422], ["O", 0.927, 0.9239, 0.9778], ["O", 0.7833, 0.8645, 0.1513], ["O", 0.2408, 0.7697, 0.4515], ["P", 0.6344, 0.3752, 0.5465], ["O", 0.1738, 0.5287, 0.0798], ["O", 0.9269, 0.6673, 0.3905], ["O", 0.3949, 0.9253, 0.4952], ["O", 0.3835, 0.4676, 0.0203], ["Si", 0.3684, 0.3394, 0.0624], ["O", 0.8572, 0.8022, 0.5467], ["O", 0.5295, 0.4744, 0.5307], ["Si", 0.1175, 0.2795, 0.3001], ["O", 0.3876, 0.3574, 0.4105], ["O", 0.372, 0.3313, 0.1968], ["O", 0.2068, 0.3987, 0.82], ["O", 0.705, 0.4218, 0.6442], ["O", 0.7777, 0.774, 0.9435], ["O", 0.453, 0.595, 0.7162], ["N", 0.4674, 0.0203, 0.9122]]}, "run_times": ["r²SCAN and HSE06 on the channel's crystal in our DFT code (4 atoms): 11 s on 16 vCPUs (Intel Xeon).", "melt, quench and vibrations of the glass with PET-MAD, 6 runs (118 atoms): 2,451 to 3,202 s each on 4 vCPUs (AMD EPYC).", "r²SCAN relaxation of the glass in our DFT code, 5 runs (118 atoms): 135 to 715 s each on 16 vCPUs (AMD EPYC, Intel Xeon).", "levels of the glass in our DFT code, once with HSE06 and twice with dielectric-dependent PBE0, 5 runs (118 atoms): 357 to 1,189 s each on 16 vCPUs (AMD EPYC, Intel Xeon).", "r²SCAN relaxation of the glass in our DFT code, with no result: 418 s on 16 vCPUs (Intel Xeon).", "melt and quench of the insulator on the channel with PET-MAD, 10 runs (298 atoms): 1,027 to 4,419 s each on 16 vCPUs (AMD EPYC, Intel Xeon).", "r²SCAN relaxation of the stack in our DFT code, 10 runs (388 atoms): 448 to 1,323 s each on 16 vCPUs (AMD EPYC, Intel Xeon)."]}